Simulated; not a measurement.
{"formula": "Rh7Ir2", "space_group": "P-31m", "property": "Mössbauer parameters", "of": {"nucleus": "193Ir"}, "method": {"name": "r²SCAN", "program": "dft", "known_error": "These runs use's own PAW data, which differ from the ground state's."}, "notes": ["Spin–orbit coupling is left out, which can move the gradients at and beside Ir. In our tests it moved some heavy elements' by next to nothing, and Bi's in Bi₂Se₃ by over half."], "structure": {"cell": {"a": 4.665, "c": 6.6}, "sites": [["Rh", "1a", 0, 0, 0], ["Rh", "6k", 0.3353, 0, 0.3327], ["Ir", "2c", "1/3", "2/3", 0]], "relaxed_in": "r²SCAN", "starting_structure": "a calculated one from the Alexandria database"}, "values": {"sites": {"Ir": {"isomer_shift_mm_per_s": 0.62, "quadrupole_splitting_mm_per_s": 0.23, "Vzz_1e21_V_per_m2": 1.51, "asymmetry": 0, "Vzz_axis": "along c"}}}, "ground_state": {"method": "r²SCAN", "program": "dft", "energy_above_hull_meV_per_atom": 3, "magnetic_order": "none"}, "notes_on_the_results": {"notes": ["The parameters are for atoms at rest. Velocities are for the γ ray of 73 keV. The splitting has the sign of eQVzz, for the ground level's tabulated quadrupole moment Q of +751 mb (Stone, IAEA, INDC(NDS)-0833, 2021).", "By Löwdin's projections in the DFT code, Ir's d orbitals hold 7.81 electrons, and dxy + dx²−y² − (dxz + dyz)/2 − dz² is −0.03, with z along the axis of Vzz. These counts move charge from anions to cations, so they compare only between sites with like neighbours, and to about 0.03 electron. A positive imbalance makes Vzz more positive, but uneven p orbitals, which aren't counted, often outweigh it.", "The isomer shift is against Ir metal, from the density at the nucleus by a straight line that is fitted to the measured shifts of 7 sites. So few sites make the known error itself unsure, and five of them are complex ions, which we calculated in salts of our own choice."]}, "run_times": {"this_property": ["r²SCAN single point with electric field gradients (9 atoms, 3,000 k-points): 2.4 min on 4 vCPUs (Intel Xeon).", "r²SCAN single point with electric field gradients on a coarser k-mesh as a check (9 atoms, 1,536 k-points): 84 s on 4 vCPUs (Intel Xeon).", "r²SCAN single point (9 atoms, 648 k-points): 27 s on 4 vCPUs (AMD EPYC).", "Together these used 17 vCPU-minutes."]}}